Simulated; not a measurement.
{"molecule": "ZrH4", "what": "How zirconium tetrahydride ionises, takes up an electron and breaks into ions, in the gas", "formula": "H4Zr", "about": "Each species is calculated as one molecule in vacuum, in its lowest form found. Molecules are chosen to fill series, and some have never been made.", "series": ["The ions of MH4, in the gas", "The ions of ZrH3X, in the gas", "The ions of ZrX4, in the gas", "The ions of ZrHₙ, in the gas", "The ions of ZrH₄₋ₙ(vinyl)ₙ, in the gas", "The ions of ZrH₄₋ₙFₙ, in the gas", "The ions of ZrH₄₋ₙClₙ, in the gas", "The ions of ZrH₄₋ₙ(NHMe)ₙ, in the gas", "The ions of ZrH₄₋ₙ(SH)ₙ, in the gas", "Ions by the loss of H from MH4, in the gas", "Ions by the loss of H from ZrH3X, in the gas", "Ions by the loss of X from ZrH3X, in the gas", "Ions by the loss of X from ZrX4, in the gas", "Ions by the loss of H from ZrHₙ, in the gas", "Ions by the loss of H from ZrH₄₋ₙFₙ, in the gas", "Ions by the loss of H from ZrH₄₋ₙClₙ, in the gas"], "method": {"program": "PySCF 2.15.1, with density fitting. Our own code converges most of its orbitals, by direct minimisation, moves the atoms, and does some of its sums in a faster order.", "structures": "Relaxed in ωB97X-D3(BJ) and def2-TZVP (def2-SVP on C and H past 12 atoms), with core potentials beyond Kr, and with diffuse s and p functions for an anion. Differences of its forces gave the harmonic vibrations. Hirshfeld's charges and spins rest on spherical, spin-restricted Hartree–Fock atoms in their ground configurations, with fractional fillings.", "search": "A neutral's shapes, conformers and spins were searched with the learned potential OrbMol-v2, and then with DFT. Each ion was relaxed in its likely spins, first in def2-SVP, from the neutral's structure, from forms that the potential proposed and, with up to 8 atoms, from stretched and bent ones. It's the lowest form that any start reached, even if its bonds changed. Other isomers weren't searched for, and may lie lower.", "energies": "Differences of single points on those structures, with all electrons and scalar relativity (X2C), in x2c-TZVPPall with diffuse s, p and d functions (on H, x2c-TZVPall with a diffuse s). Each electronic state is the lowest found in ωB97X-D3(BJ), and the other methods start from it. Open shells are unrestricted, and so is a singlet where that was found to lower it. The main method is ωB97M-V, whose VV10 term is added after convergence, and B2GP-PLYP is a double hybrid. Each species has the spin that is lowest in ωB97M-V, unless all three other functionals put another lower. PBE0, and r²SCAN more so, tend to spread a hole or an extra electron too widely, which makes such ions too stable. An anion counts only if it holds its electron, in ωB97M-V and at its own structure, since the energy of one that doesn't depends on the basis.", "CCSD(T)": "On BHandHLYP's determinant of the same state, in x2c-QZVPPall with diffuse s to f functions (on H, x2c-TZVPPall with diffuse s and p). The empty orbitals are cut to the natural ones with fillings over about 10⁻⁴, and MP2 adds the rest. The valence is correlated, with the outer core of groups 1 to 12 and the filled d shell of groups 13 and 14. It isn't extrapolated to a complete basis.", "shared_terms": "Every method's value includes the same spin–orbit shift, from two-component X2C with Boettger's screening, in a split-valence basis, with 30% exact and 70% non-collinear Slater exchange, whose spin part is scaled where a transition metal's spin would otherwise change. In tests that scaling itself lowered a state by up to 0.14 eV (2% of an ionisation energy), and which states had it isn't recorded. The shift can also miss much of a degenerate level's lowering, which matters most in small radicals of heavy metals. Adiabatic values and thresholds are for 0 K, with the same unscaled zero-point energies. Vertical ones have none. An affinity is positive where the anion lies below the neutral.", "neutrals_whose_search_was_refined_in_PBE0-D3(BJ)_in_dft": ["ZrH4", "ZrH3"]}, "checks_against_measurements": ["On 24 measured vertical ionisation energies of transition metals' compounds (d⁰ and d¹⁰ halides and oxides, metallocenes and two carbonyls), ωB97M-V is off by a mean of 0.22 eV (2.3%), which passes the limit of 5% that was set beforehand, as do its trends. It had no case like this one, so this counts as unchecked.", "On 23 measured adiabatic ionisation energies of transition metals' compounds (small oxides, carbonyls, Cp compounds and three monofluorides), ωB97M-V is off by a mean of 0.22 eV (2.9%), which passes the limit of 5% that was set beforehand, as do its trends. It had no case like this one, so this counts as unchecked.", "On 36 measured adiabatic electron affinities of transition metals' compounds (mostly oxides and carbonyls, with only two halides), ωB97M-V is off by a mean of 0.20 eV (9.8%), which passes the limit of 12% that was set beforehand, as do its trends. Its mean signed error is -5.6%, and its largest is 0.82 eV. Its differences between related molecules are 32% off, and 71 of the 72 that are clearly not zero have the right sign. The other methods' mean errors are PBE0-D3(BJ) 9.5% on 36, r²SCAN-D4 10.7% on 36, B2GP-PLYP-D3(BJ) 18.5% on 36, CCSD(T) 4.9% on 30.", "On 14 measured vertical detachment energies (two thirds of them of metal halides' closed-shell anions), ωB97M-V is off by a mean of 0.13 eV (2.7%), but that is too few to judge. It gave no value for 1 more. Its mean signed error is -2.0%, and its largest is 0.22 eV. Its differences between related molecules are 17% off, and 5 of the 5 that are clearly not zero have the right sign. The other methods' mean errors are PBE0-D3(BJ) 11.1% on 14, r²SCAN-D4 15.0% on 14, B2GP-PLYP-D3(BJ) 5.4% on 14, CCSD(T) 1.2% on 14.", "On 16 measured thresholds of dissociative ionisation (of halomethanes, three hydrides and three carbonyls), ωB97M-V is off by a mean of 0.25 eV (2.1%), which passes the limit of 3% that was set beforehand, as do its trends. It had no case like this one, so this counts as unchecked.", "Vertical affinities and the other thresholds have no check of their own."], "check_of_the_search": "120 of these molecules, of up to 25 atoms, were drawn at random and calculated again from other starts, with twice the search. Of 63 main-group ones, 59 kept their ionisation energies and adiabatic affinity within 0.05 eV (about 0.5% of an ionisation energy), and in 1 a value changed by over 0.2 eV or only one search found the ion. Of 57 with a transition metal, 54 kept their ionisation energies and adiabatic affinity within 0.05 eV (about 0.5% of an ionisation energy), and in none a value changed by over 0.2 eV or only one search found the ion.", "check_in_a_second_code": "Psi4 1.11 repeated ωB97M-V's single points for 56 small molecules drawn at random, from its own first guess and with no search for the electronic state. Of 99 adiabatic ionisation energies and affinities, 88 agree within 0.02 eV (about 0.2% of an ionisation energy, or 1% of an affinity), and 9 differ by over 0.1 eV. In 8 of those Psi4's total energies are the higher, as they would be if it stopped in a higher state. The median difference is 0.3 meV. ", "doubts": ["Some of these results are doubtful; see the notes after them."], "ionisation": {"vertical_ionisation_energy": {"eV": {"ωB97M-V": 10.98, "PBE0-D3(BJ)": 10.7, "r²SCAN-D4": 10.56, "B2GP-PLYP-D3(BJ)": 10.98, "CCSD(T)": 11.02}, "agreement": "They agree on its sign, and span 0.46 eV (4% of ωB97M-V's).", "of_which_eV": {"spin–orbit": -0.01}}, "adiabatic_ionisation_energy": {"the_ion_is": "rearranged", "eV": {"ωB97M-V": 8.24, "PBE0-D3(BJ)": 8.09, "r²SCAN-D4": 8.18, "B2GP-PLYP-D3(BJ)": 8.27, "CCSD(T)": 8.33}, "agreement": "They agree on its sign, and span 0.24 eV (3% of ωB97M-V's).", "of_which_eV": {"zero-point": 0.16, "spin–orbit": 0.0}}, "the_ion's_relaxation_from_the_neutral's_structure_in_ωB97M-V_eV": -2.91, "the_orbital_that_is_emptied_in_ωB97M-V": {"percent_on": {"H 1s": 63, "Zr 4d": 32}, "rms_radius_Å": 1.8, "without_that_electron_it_is_a": "doublet"}, "notes": ["ZrH4⁺ has 1 new H–H contact at a bonding distance (0.82 Å).", "A spectrum is unlikely to show the adiabatic value, since that form is so unlike the neutral, and a barrier may lie between them.", "In the search's def2-SVP, the lowest form with the neutral's bonds is a doublet 2.2 eV higher, which may not be a minimum."]}, "attachment": {"vertical_electron_affinity": {"eV": {"ωB97M-V": 0.7, "PBE0-D3(BJ)": 0.68, "r²SCAN-D4": 0.67, "B2GP-PLYP-D3(BJ)": 0.57, "CCSD(T)": 0.63}, "agreement": "They agree on its sign, and span 0.13 eV (19% of ωB97M-V's).", "of_which_eV": {"spin–orbit": 0.0}}, "adiabatic_electron_affinity": {"eV": {"ωB97M-V": 0.99, "PBE0-D3(BJ)": 0.95, "r²SCAN-D4": 0.97, "B2GP-PLYP-D3(BJ)": 0.87, "CCSD(T)": 0.94}, "agreement": "They agree on its sign, and span 0.12 eV (12% of ωB97M-V's).", "of_which_eV": {"zero-point": 0.11, "spin–orbit": 0.0}}, "anion's_vertical_detachment_energy": {"eV": {"ωB97M-V": 1.19, "PBE0-D3(BJ)": 1.14, "r²SCAN-D4": 1.14, "B2GP-PLYP-D3(BJ)": 1.07, "CCSD(T)": 1.11}, "agreement": "They agree on its sign, and span 0.12 eV (10% of ωB97M-V's).", "of_which_eV": {"spin–orbit": 0.0}}, "the_ion's_relaxation_from_the_neutral's_structure_in_ωB97M-V_eV": -0.18, "the_extra_electron's_orbital_in_the_relaxed_anion_in_ωB97M-V": {"percent_on": {"Zr 4d": 96}, "rms_radius_Å": 1.5, "without_that_electron_it_is_a": "singlet"}}, "breaking": {"a_threshold_is": "The least energy that an electron has to bring, for two parts at rest in their lowest forms. An ion can appear later than that, since no barrier or rate of breaking is calculated, and attachment happens only at the molecule's resonances, which aren't calculated either. A negative threshold means that the step gives out energy. To break a bond into neutrals or an ion pair, an electron usually has to excite the molecule first, which can take several eV more than the energy given. Only the breaks that are listed were calculated, and another, such as one within a ligand or the loss of H2 or HX, may need less.", "breaks": [{"parts": [{"species": "ZrH3", "name": "zirconium trihydride", "spins": {"ZrH3": "doublet", "ZrH3⁺": "singlet", "ZrH3⁻": "triplet"}, "in_ωB97M-V_eV": {"adiabatic ionisation energy": 7.41, "adiabatic electron affinity": 0.72}}, {"species": "H", "name": "hydrogen atom", "spins": {"H": "doublet", "H⁺": "singlet", "H⁻": "singlet"}, "in_ωB97M-V_eV": {"adiabatic ionisation energy": 13.45, "adiabatic electron affinity": 0.76}}], "thresholds": [{"bond dissociation energy at 0 K": "ZrH4 → ZrH3 + H", "eV": {"ωB97M-V": 3.07, "PBE0-D3(BJ)": 2.94, "r²SCAN-D4": 2.98, "B2GP-PLYP-D3(BJ)": 3.0, "CCSD(T)": 3.08}, "agreement": "They agree on its sign, and span 0.14 eV (5% of ωB97M-V's).", "of_which_eV": {"zero-point": -0.2, "spin–orbit": 0.0}}, {"dissociative ionisation": "e⁻ + ZrH4 → ZrH3⁺ + H + 2 e⁻", "eV": {"ωB97M-V": 10.48, "PBE0-D3(BJ)": 10.39, "r²SCAN-D4": 10.49, "B2GP-PLYP-D3(BJ)": 10.43, "CCSD(T)": 10.5}, "agreement": "They agree on its sign, and span 0.11 eV (1% of ωB97M-V's).", "of_which_eV": {"zero-point": -0.16, "spin–orbit": 0.0}, "dissociation_energy_of_ZrH4⁺_into_these_in_ωB97M-V_eV": 2.24}, {"dissociative ionisation": "e⁻ + ZrH4 → ZrH3 + H⁺ + 2 e⁻", "eV": {"ωB97M-V": 16.52, "PBE0-D3(BJ)": 16.57, "r²SCAN-D4": 16.59, "B2GP-PLYP-D3(BJ)": 16.57, "CCSD(T)": 16.68}, "agreement": "They agree on its sign, and span 0.16 eV (1% of ωB97M-V's).", "of_which_eV": {"zero-point": -0.2, "spin–orbit": 0.0}, "dissociation_energy_of_ZrH4⁺_into_these_in_ωB97M-V_eV": 8.28}, {"dissociative attachment": "e⁻ + ZrH4 → ZrH3⁻ + H", "eV": {"ωB97M-V": 2.35, "PBE0-D3(BJ)": 2.16, "r²SCAN-D4": 2.16, "B2GP-PLYP-D3(BJ)": 2.37, "CCSD(T)": 2.37}, "agreement": "They agree on its sign, and span 0.21 eV (9% of ωB97M-V's).", "of_which_eV": {"zero-point": -0.29, "spin–orbit": 0.0}, "dissociation_energy_of_ZrH4⁻_into_these_in_ωB97M-V_eV": 3.34}, {"dissociative attachment": "e⁻ + ZrH4 → ZrH3 + H⁻", "eV": {"ωB97M-V": 2.31, "PBE0-D3(BJ)": 2.35, "r²SCAN-D4": 2.3, "B2GP-PLYP-D3(BJ)": 2.49, "CCSD(T)": 2.36}, "agreement": "They agree on its sign, and span 0.19 eV (8% of ωB97M-V's).", "of_which_eV": {"zero-point": -0.2, "spin–orbit": 0.0}, "dissociation_energy_of_ZrH4⁻_into_these_in_ωB97M-V_eV": 3.29}, {"ion pair": "e⁻ + ZrH4 → ZrH3⁺ + H⁻ + e⁻", "eV": {"ωB97M-V": 9.72, "PBE0-D3(BJ)": 9.81, "r²SCAN-D4": 9.81, "B2GP-PLYP-D3(BJ)": 9.93, "CCSD(T)": 9.78}, "agreement": "They agree on its sign, and span 0.21 eV (2% of ωB97M-V's).", "of_which_eV": {"zero-point": -0.16, "spin–orbit": 0.0}}]}], "notes": ["In ωB97M-V the lowest dissociative ionisation here is e⁻ + ZrH4 → ZrH3⁺ + H + 2 e⁻, at 10.48 eV. It's the lowest in the other methods too.", "In ωB97M-V the lowest dissociative attachment here is e⁻ + ZrH4 → ZrH3 + H⁻, at 2.31 eV. Another is lower in PBE0-D3(BJ), r²SCAN-D4 and B2GP-PLYP-D3(BJ)."]}, "structures": [{"species": "ZrH4", "spin": "singlet", "in_ωB97X-D3(BJ)": {"parts": [{"part": "Zr", "count": 1, "Hirshfeld_charge_e": 0.73}, {"part": "H", "count": 4, "distances_Å": {"Zr–H": 1.845}, "Hirshfeld_charge_e": -0.18}], "angles_degrees": {"H–Zr–H": [109]}, "zero_point_energy_eV": 0.604, "harmonic_wavenumbers_cm⁻¹": "535 535 535 616 616 1705 1705 1706 1784", "atoms_Å": "Zr 0.000 0.000 0.000; H 1.347 -1.007 -0.759; H 0.553 1.754 0.150; H -0.397 -0.665 1.674; H -1.504 -0.081 -1.066"}}, {"species": "ZrH4⁺", "spin": "doublet", "⟨S²⟩_in_ωB97M-V": 0.75, "starts_relaxed": {"by the learned potential": 20, "by DFT": 9}, "in_ωB97X-D3(BJ)": {"parts": [{"part": "Zr", "count": 1, "Hirshfeld_charge_e": 1.13, "Hirshfeld_spin": 0.96}, {"part": "H", "count": 2, "distances_Å": {"Zr–H": 1.81}, "Hirshfeld_charge_e": -0.11, "Hirshfeld_spin": 0.0}, {"part": "H", "count": 2, "distances_Å": {"Zr–H": 1.995}, "Hirshfeld_charge_e": 0.05, "Hirshfeld_spin": 0.02}], "angles_degrees": {"H–Zr–H": [24, 51, 75, 126]}, "zero_point_energy_eV": 0.762, "harmonic_wavenumbers_cm⁻¹": "388 717 823 834 1082 1536 1779 1791 3341", "atoms_Å": "Zr 0.000 0.000 0.000; H 1.300 1.219 -0.313; H 0.428 1.656 1.028; H -0.206 1.359 1.446; H -1.205 0.039 1.349"}}, {"species": "ZrH4⁻", "spin": "doublet", "⟨S²⟩_in_ωB97M-V": 0.75, "starts_relaxed": {"by the learned potential": 20, "by DFT": 8}, "in_ωB97X-D3(BJ)": {"parts": [{"part": "Zr", "count": 1, "Hirshfeld_charge_e": 0.09, "Hirshfeld_spin": 0.93}, {"part": "H", "count": 4, "distances_Å": {"Zr–H": 1.946}, "Hirshfeld_charge_e": -0.27, "Hirshfeld_spin": 0.02}], "angles_degrees": {"H–Zr–H": [104, 120]}, "zero_point_energy_eV": 0.493, "harmonic_wavenumbers_cm⁻¹": "412 439 440 484 486 1385 1391 1395 1516", "atoms_Å": "Zr 0.000 0.000 0.000; H 1.284 -1.240 -0.777; H 0.462 1.877 0.227; H -0.266 -0.654 1.816; H -1.480 0.017 -1.267"}}], "notes_on_the_results": {"doubts": ["The singlet of ZrH3⁻ lies too close to its triplet to be sure of its spin."]}, "run_times": ["ωB97X-D3(BJ) relaxations of a neutral species, with its vibrations, and its single points in four functionals and with spin–orbit coupling, and its ions at that structure, its Hartree–Fock orbitals and its dipole in small fields, in PySCF, 3 runs (1 to 5 atoms): 6 to 149 s each on 4 vCPUs (AMD EPYC, Intel Xeon).", "CCSD(T) in a quadruple-zeta basis, in PySCF, 9 runs (1 to 5 atoms): 4 to 78 s each on 4 vCPUs (AMD EPYC, Intel Xeon).", "search over the ions' shapes, conformers and spins, with the learned potential OrbMol-v2, 2 runs (4 to 5 atoms): 20 to 26 s each on 4 vCPUs (AMD EPYC).", "ωB97X-D3(BJ) relaxations of a cation, with its vibrations, and its single points in four functionals and with spin–orbit coupling, in PySCF, 3 runs (1 to 5 atoms): 4 to 173 s each on 4 vCPUs (AMD EPYC).", "ωB97X-D3(BJ) relaxations of an anion, with its vibrations, and its single points in four functionals and with spin–orbit coupling, in PySCF, 3 runs (1 to 5 atoms): 4 to 220 s each on 4 vCPUs (AMD EPYC)."]}